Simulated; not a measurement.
{"formula": "Pd6SnBi2", "space_group": "I4mm", "property": "relaxed structure and formation energy", "method": {"name": "r²SCAN", "program": "dft", "known_error": "On compounds other than oxides and halides in our tests, it missed measured formation enthalpies by 0.06 eV per atom and volumes by 1.6% on average. Its competing phases and elements may have used any of our builds. Put on one zero, their energies agreed within 0.13 meV per atom in nine of ten, but about one magnetic run in fifty ended in another state."}, "notes": ["A learned potential took the relaxation's first steps, and DFT finished it. No distortion of lower symmetry was looked for, except any that an order of spins or orbitals brings, so the crystal may be unstable against one.", "The values with spin–orbit coupling rest on a further run, with no atom moved. All the others leave it out. In our tests on four compounds of Pb, formation energies lay 0.12 eV per atom below measured enthalpies on average without the coupling, and 0.03 below with it.", "The hull is built from a list of measured and predicted phases of these elements, in the same method. Most of those were relaxed by a learned potential and then loosely by DFT, which in a few left the potential's cell as it was.", "In our tests the cohesive energies of 22 transition metals missed by 0.4 eV per atom on average, and a compound carries its elements' errors in proportion.", "Without spin–orbit coupling, which lowers free atoms of Tl, Pb, Bi and Po, the cohesive energy is too high.", "The states at the Fermi level are averaged over about 0.1 eV.", "A label such as Pd1 counts that element's sites, in the structure's order.", "The formation energy is relative to fcc Pd (ferromagnetic in r²SCAN, unlike the real metal; the moments lower that metal by about 10 meV per Pd atom), grey Sn and rhombohedral Bi.", "Our list of phases has no other structure of this formula, so none was compared.", "r²SCAN puts grey tin, the reference for Sn, about 0.1 eV per atom too far below white tin, the metal (against the real difference in Mehl et al., arXiv:2010.07168). So a metal's formation energy can be about 0.1 eV too high for each Sn atom, as our fit to measured intermetallics also finds, with a wide scatter. That changes its energy above the hull only where elemental Sn is a competing phase."], "values": {"formation_energy_eV_per_atom": -0.354, "energy_above_hull_meV_per_atom": 23, "cohesive_energy_eV_per_atom": 3.96, "band_gap_eV": 0.0, "states_at_fermi_level_per_eV_per_atom": 0.37, "unenhanced_sommerfeld_coefficient_mJ_per_K2_per_mol_of_atoms": 0.88, "density_g_per_cm3": 11.23, "volume_Å3_per_atom": 19.32, "magnetic_order": "none", "formation_energy_with_spin_orbit_eV_per_atom": -0.326, "band_gap_with_spin_orbit_eV": 0.0, "states_at_fermi_level_with_spin_orbit_per_eV_per_atom": 0.36, "dimensions_of_bonding": 3, "is_polar": true, "nearest_neighbours_Å": {"Pd–Bi": 2.72, "Pd–Sn": 2.8, "Pd–Pd": 2.82}, "neighbours": {"Pd1": "8 Pd (4 at 2.82 and 4 at 2.83 Å) and 4 Sn at 2.86 Å [cuboctahedron]", "Pd2": "5 Bi (1 at 2.72 and 4 at 2.86 Å) and 4 Pd at 2.95 Å", "Pd3": "2 Bi at 2.73 Å, 6 Pd (2 at 2.82 and 4 at 2.86 Å) and 2 Sn at 2.84 Å", "Pd4": "2 Sn at 2.80 Å, 8 Pd (2 at 2.83, 4 at 2.86 and 2 at 2.95 Å) and 2 Bi at 2.86 Å [cuboctahedron]", "Sn": "12 Pd (4 at 2.80, 4 at 2.84 and 4 at 2.86 Å) [cuboctahedron]", "Bi1": "5 Pd (1 at 2.72 and 4 at 2.73 Å)", "Bi2": "8 Pd at 2.86 Å"}, "lowest_mixture_of_other_formulas": [{"formula": "Pd3Sn", "space_group": "Pm-3m", "share_of_atoms": 0.444, "formation_energy_eV_per_atom": -0.5, "structure_is_from": "the Materials Project"}, {"formula": "PdBi", "space_group": "P6_3/mmc", "share_of_atoms": 0.296, "formation_energy_eV_per_atom": -0.298, "structure_is_from": "the Materials Project"}, {"formula": "Pd5Bi2", "space_group": "C2/m", "share_of_atoms": 0.259, "formation_energy_eV_per_atom": -0.256, "structure_is_from": "the Materials Project"}], "energy_above_that_mixture_meV_per_atom": 23}, "structure": {"cell": {"a": 4.042, "c": 21.279}, "sites": [["Pd", "2a", 0, 0, 0], ["Pd", "2a", 0, 0, 0.3064], ["Pd", "4b", 0, 0.5, 0.0921], ["Pd", "4b", 0, 0.5, 0.4072], ["Sn", "2a", 0, 0, 0.4983], ["Bi", "2a", 0, 0, 0.1784], ["Bi", "2a", 0, 0, 0.8125]], "relaxed_in": "r²SCAN", "before_relaxation": {"source": "a calculated one, made by putting other elements into a structure from the Materials Project or the Crystallography Open Database and relaxing it with the learned potential PET-OMat", "space_group": "I4mm", "cell": {"a": 4.106, "c": 21.189}, "sites": [["Pd", "2a", 0, 0, 0], ["Pd", "2a", 0, 0, 0.3105], ["Pd", "4b", 0, 0.5, 0.0926], ["Pd", "4b", 0, 0.5, 0.4075], ["Sn", "2a", 0, 0, 0.4991], ["Bi", "2a", 0, 0, 0.1796], ["Bi", "2a", 0, 0, 0.8113]]}}, "notes_on_the_results": {"notes": ["No lower state came from starting with parallel spins."]}, "run_times": {"relaxation_and_ground_state": ["r²SCAN single point, 5 runs (9 atoms): from 16 s (243 k-points, light settings) to 32 s (576 k-points) on 4 vCPUs (AMD EPYC), summing to 2.1 min.", "r²SCAN relaxation (9 atoms, 243 k-points, 5 steps): 47 s on 4 vCPUs (Intel Xeon).", "r²SCAN single point with band energies (9 atoms, 256 k-points, bands at 119 k-points): 47 s on 4 vCPUs (AMD EPYC).", "r²SCAN single point with density of states (9 atoms, 147 k-points, 1,176-point k-mesh for the density of states): 51 s on 4 vCPUs (Intel Xeon).", "r²SCAN+SOC single point with density of states (9 atoms, 147 k-points, 1,176-point k-mesh for the density of states): 32 s on 16 vCPUs (AMD EPYC).", "Together these used 26 vCPU-minutes."]}}